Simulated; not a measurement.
{"material": "amorphous SiO₂/largely crystalline HfO₂ with an oxide layer of Tb, at 10.9×10¹⁴ cations/cm²", "family": "thinner and thicker dipole layers between amorphous silica and largely crystalline hafnia", "design": {"dopant": "Tb", "codopant": null, "share": 50, "cations": 12}, "added_cations_1e14_per_cm2": {"Tb": 10.88}, "method": "Learned potentials made this structure. NEP89 quenched the two films, and PET-MAD relaxed them, and then, with every mass set to 25 u, melted the middle of the stack at 5000 K, held it at 3200 K for 4.5 ps, cooled it to 1400 K in 9 ps and then to 100 K, and relaxed it. r²SCAN in our DFT code at 500 eV (PAW, Γ point, dipole correction) then relaxed it for up to 12 steps, towards 0.12 eV/Å. Atoms tagged 0 stayed where the potentials put them, and those tagged 2 moved as one body. The undoped stacks' and crystalline oxides' values were calculated beforehand in our DFT code, with the same PAW files. A threshold shift is the vacuum step of a blank, which is the same stack with a layer of HfO₂, less this stack's. The learned potential is poor for open 4f shells, so it melted Y in place of Tb, and only the DFT relaxation tells the two apart. There Tb is trivalent, with its 4f electrons held in the core, so their levels are left out of the gap. The blank's layer has as many cations as this one. What HSE06 adds to the blank is taken from a blank with eight. No cell was tested for whether bonds still join the silica to the hafnia.", "check_against_measurements": "At this dose the method failed its check. With La, Al and Y, mean shifts from the blank were 0.37 V off, where predicting no shift gives 0.29, though the three came out in the measured order. From the stack with no layer, which wasn't the check's zero, they were 0.20 V off. The measured values were interpolated or scaled from other doses, and the other elements and quantities are unchecked at this one. No measured shift was compared for Tb.", "limits": "There is no silicon channel, gate metal or fixed charge, and the layer was put at the interface by hand. The potentials have no explicit long-range electrostatics. PET-MAD's energies favour large dipoles more than r²SCAN's do, so it probably exaggerates differences between layers. The slab's free faces can set its gap. The melt's height is fixed by an assumed volume for each oxide, which the added thickness mostly repeats.", "note": "This is one small glass. Its step scatters from glass to glass by 0.6 to 1.2 V, depending on the layer, so only the mean of many is a prediction. A state's shares are as our DFT code divides it among the atoms, and another division would give other shares.", "caution": "Some of these results are doubtful; see the notes after them.", "zero_of_the_shifts": "The blank only adds HfO₂ to HfO₂, which should shift nothing, yet its vacuum step lies 0.41 ± 0.05 V from that of the stack with no layer, for an unknown cause. So the zero of these shifts is unsure by about that much, and those from the blank were mostly more negative than the measured ones.", "threshold_shift_of_all_cells_V": {"mean": -0.633, "standard_error": 0.089, "cells": 128, "mean_from_the_stack_with_no_layer": -0.223}, "r2SCAN": {"vacuum_step_hafnia_less_silica_eV": 1.186, "slab_gap_eV": 3.023, "highest_filled_state_shares": {"Si": 0.0, "O": 0.95, "Hf": 0.05, "Tb": 0.0}, "lowest_empty_state_shares": {"Si": 0.23, "O": 0.69, "Hf": 0.0, "Tb": 0.08}, "threshold_shift_V": -2.8, "largest_force_left_eV_per_angstrom": 0.203, "dopants": {"Tb": {"effective_coordination_number": 5.22, "oxygen_bond_angstrom": 2.279, "share_of_its_oxygens_on_Si": 0.38, "share_of_its_oxygens_on_Hf": 0.57}}, "Si_O_Si_bridges": 41, "oxygens_on_one_Si": 14, "O_O_bonds": 0}, "structure_from_the_learned_potentials": {"cell_angstrom": [10.5, 10.5, 30.0], "elements": "Si O Si O O Si Si O Si O O O O Si O Si O O O O Si O Si O O Si Si Si O O O O Si O O Si O O O Si O O O Si O Si O O O O O O O Si Si O O O O O O O Si Si Si O Si O O Si O O Hf Hf Hf Hf Hf O O O Hf Hf O Hf Hf O O O O O O Hf O O O O O O Hf Hf O Hf O O O O O O Hf O O O Hf O Hf O Hf Hf O O O O O Hf O Hf O O O O O Hf Hf O Hf Hf O O O O O O O O O O O Tb O Tb Tb Tb O Tb O Tb Tb O O O O O O O O O Tb Tb O Tb Tb Tb O O", "tags": "111100101001000000000101111000010101001010100010101100110001111111110011222122222111221121121212111112121112121222121121221212121221122121112122111111111111111111111111111111", "positions_angstrom": [[7.033, 4.769, 8.942], [9.261, 3.853, 12.233], [5.25, 3.908, 11.212], [5.706, 4.096, 9.656], [0.617, 8.298, 5.626], [5.634, 7.336, 8.306], [8.102, 4.836, 11.72], [6.863, 6.361, 8.756], [2.292, 1.041, 15.525], [8.092, 10.269, 7.702], [0.619, 5.64, 5.761], [4.891, 7.699, 9.682], [3.835, 1.949, 5.135], [0.667, 4.243, 6.591], [4.625, 6.351, 7.48], [8.202, 0.136, 6.107], [4.425, 3.103, 7.377], [7.179, 9.641, 5.296], [0.771, 4.534, 8.19], [8.822, 2.155, 8.336], [4.677, 1.736, 8.215], [8.206, 4.529, 10.063], [8.435, 2.931, 6.969], [2.983, 9.477, 9.668], [9.317, 1.381, 15.375], [2.405, 4.79, 11.584], [3.266, 1.904, 11.052], [1.352, 7.004, 6.222], [7.817, 1.752, 5.984], [5.42, 7.312, 5.134], [9.778, 3.491, 6.269], [0.472, 9.194, 10.3], [3.579, 0.453, 5.778], [6.957, 9.529, 18.89], [2.006, 3.444, 6.159], [4.33, 8.97, 10.567], [9.753, 10.49, 5.627], [1.272, 7.04, 7.855], [5.635, 9.584, 15.182], [5.799, 8.831, 5.7], [4.151, 8.339, 12.068], [2.869, 7.014, 5.673], [4.65, 2.524, 11.723], [7.788, 0.97, 8.75], [6.238, 1.427, 8.539], [0.658, 9.84, 6.123], [7.94, 6.335, 12.238], [2.009, 0.063, 5.569], [1.72, 4.996, 12.984], [0.725, 9.852, 7.732], [8.084, 0.689, 10.312], [4.253, 10.261, 18.678], [3.978, 0.544, 7.356], [3.627, 3.347, 5.981], [7.374, 9.893, 11.152], [1.106, 1.063, 9.612], [5.976, 8.555, 7.293], [4.214, 4.76, 5.382], [7.401, 4.099, 7.492], [4.1, 5.053, 11.593], [2.386, 10.283, 14.458], [3.791, 1.785, 9.536], [9.897, 8.046, 10.842], [0.891, 6.0, 9.059], [10.101, 0.078, 16.061], [8.363, 8.649, 10.681], [1.425, 10.032, 9.243], [5.801, 9.825, 10.613], [4.566, 9.791, 5.217], [4.319, 6.324, 5.877], [10.474, 1.439, 12.446], [2.163, 3.19, 11.096], [6.742, 4.479, 23.334], [9.33, 2.726, 24.433], [4.08, 9.728, 24.426], [9.688, 5.2, 17.076], [9.332, 9.725, 24.43], [8.183, 0.979, 24.858], [5.333, 6.226, 22.85], [2.612, 6.228, 23.045], [1.496, 4.479, 23.337], [5.246, 6.29, 20.739], [1.301, 6.284, 19.224], [10.326, 2.773, 20.648], [9.329, 6.224, 24.432], [5.374, 4.481, 24.809], [7.732, 4.736, 17.177], [6.501, 4.417, 21.17], [0.123, 7.981, 24.799], [3.955, 1.133, 20.948], [4.057, 7.775, 20.175], [1.496, 7.979, 23.329], [1.335, 2.641, 19.306], [8.182, 4.479, 24.861], [5.069, 6.597, 14.512], [0.123, 4.474, 24.807], [4.123, 8.149, 16.905], [10.081, 4.981, 15.077], [10.426, 6.291, 20.672], [2.341, 4.485, 19.18], [6.497, 0.951, 16.886], [6.745, 7.974, 23.331], [9.063, 6.115, 18.938], [2.609, 2.731, 23.049], [1.534, 9.774, 19.213], [1.21, 4.525, 21.079], [9.061, 3.016, 18.956], [0.085, 2.721, 22.851], [5.126, 2.781, 20.679], [7.864, 6.224, 23.039], [3.445, 5.628, 17.76], [5.33, 2.737, 22.849], [6.746, 0.978, 23.331], [2.609, 9.729, 23.037], [8.531, 8.133, 18.143], [5.372, 0.98, 24.798], [2.609, 1.004, 19.527], [0.178, 9.729, 20.737], [8.183, 7.971, 24.858], [3.955, 4.588, 20.521], [7.858, 2.73, 23.044], [2.933, 7.982, 24.856], [6.569, 1.162, 21.01], [4.08, 2.73, 24.435], [9.43, 0.86, 20.45], [1.494, 0.978, 23.331], [1.822, 2.486, 14.91], [2.932, 0.977, 24.856], [2.793, 0.615, 11.81], [0.082, 9.73, 22.845], [5.373, 7.979, 24.802], [5.59, 9.522, 17.27], [5.034, 2.384, 17.231], [2.932, 4.482, 24.866], [4.081, 6.229, 24.435], [7.726, 4.532, 19.425], [5.332, 9.724, 22.842], [1.337, 0.976, 21.228], [9.421, 8.348, 19.967], [6.312, 2.896, 18.934], [0.088, 6.224, 22.852], [2.006, 7.003, 15.136], [0.123, 0.974, 24.805], [7.856, 9.726, 23.049], [1.115, 7.944, 21.295], [6.226, 5.959, 19.032], [4.746, 3.96, 16.139], [7.539, 10.418, 14.81], [7.444, 10.141, 12.714], [1.052, 10.141, 12.68], [10.336, 3.009, 14.098], [2.539, 4.877, 15.782], [9.194, 4.563, 20.927], [10.313, 2.41, 10.605], [3.665, 1.182, 16.344], [5.67, 6.65, 12.571], [5.388, 9.692, 20.62], [10.0, 9.483, 14.819], [1.074, 4.43, 17.319], [6.492, 7.844, 21.273], [9.702, 7.181, 16.658], [1.089, 0.504, 16.542], [3.765, 2.659, 18.784], [10.136, 6.716, 9.869], [1.932, 5.654, 10.257], [10.426, 8.004, 12.379], [2.683, 7.905, 18.593], [3.756, 8.407, 14.763], [6.898, 7.883, 16.973], [5.662, 5.961, 16.885], [10.488, 7.123, 14.503], [7.824, 1.127, 19.001], [6.521, 4.34, 12.121], [9.162, 10.003, 17.286]]}, "structure_after_r2SCAN": {"cell_angstrom": [10.5, 10.5, 30.0], "elements": "Si O Si O O Si Si O Si O O O O Si O Si O O O O Si O Si O O Si Si Si O O O O Si O O Si O O O Si O O O Si O Si O O O O O O O Si Si O O O O O O O Si Si Si O Si O O Si O O Hf Hf Hf Hf Hf O O O Hf Hf O Hf Hf O O O O O O Hf O O O O O O Hf Hf O Hf O O O O O O Hf O O O Hf O Hf O Hf Hf O O O O O Hf O Hf O O O O O Hf Hf O Hf Hf O O O O O O O O O O O Tb O Tb Tb Tb O Tb O Tb Tb O O O O O O O O O Tb Tb O Tb Tb Tb O O", "tags": "111100101001000000000101111000010101001010100010101100110001111111110011222122222111221121121212111112121112121222121121221212121221122121112122111111111111111111111111111111", "positions_angstrom": [[7.049, 4.766, 8.929], [9.418, 4.071, 12.102], [5.333, 3.939, 11.22], [5.757, 4.068, 9.643], [0.617, 8.298, 5.626], [5.634, 7.336, 8.306], [8.179, 4.935, 11.608], [6.863, 6.361, 8.756], [2.218, 1.272, 15.171], [8.092, 10.269, 7.702], [0.619, 5.64, 5.761], [4.856, 7.698, 9.657], [3.835, 1.949, 5.135], [0.667, 4.243, 6.591], [4.625, 6.351, 7.48], [8.202, 0.136, 6.107], [4.425, 3.103, 7.377], [7.179, 9.641, 5.296], [0.771, 4.534, 8.19], [8.822, 2.155, 8.336], [4.677, 1.736, 8.215], [8.274, 4.525, 9.97], [8.435, 2.931, 6.969], [2.95, 9.526, 9.524], [9.117, 1.536, 15.048], [2.532, 4.884, 11.499], [3.294, 1.968, 11.056], [1.352, 7.004, 6.222], [7.817, 1.752, 5.984], [5.42, 7.312, 5.134], [9.778, 3.491, 6.269], [0.424, 9.232, 10.191], [3.579, 0.453, 5.778], [6.674, 9.743, 18.342], [2.006, 3.444, 6.159], [4.258, 9.051, 10.427], [9.753, 10.49, 5.627], [1.272, 7.04, 7.855], [5.266, 10.01, 14.703], [5.799, 8.831, 5.7], [4.039, 8.46, 11.911], [2.869, 7.014, 5.673], [4.674, 2.586, 11.747], [7.788, 0.97, 8.75], [6.238, 1.427, 8.539], [0.658, 9.84, 6.123], [7.985, 6.456, 11.984], [2.009, 0.063, 5.569], [1.911, 5.182, 12.897], [0.725, 9.852, 7.732], [8.011, 0.665, 10.312], [3.964, 10.421, 18.184], [3.978, 0.544, 7.356], [3.627, 3.347, 5.981], [7.297, 9.79, 10.976], [1.091, 1.143, 9.518], [5.976, 8.555, 7.293], [4.214, 4.76, 5.382], [7.401, 4.099, 7.492], [4.209, 5.131, 11.469], [2.262, 10.45, 14.217], [3.821, 1.823, 9.539], [9.805, 8.086, 10.667], [0.898, 6.012, 9.042], [9.99, 0.318, 15.747], [8.288, 8.636, 10.312], [1.398, 10.106, 9.21], [5.73, 9.866, 10.406], [4.566, 9.791, 5.217], [4.319, 6.324, 5.877], [10.35, 1.601, 12.258], [2.235, 3.294, 11.037], [6.622, 4.748, 22.771], [9.21, 2.995, 23.87], [3.959, 9.997, 23.863], [9.69, 5.425, 16.806], [9.212, 9.994, 23.867], [8.063, 1.248, 24.295], [5.213, 6.496, 22.287], [2.492, 6.497, 22.482], [1.376, 4.748, 22.774], [5.139, 6.579, 20.189], [1.071, 6.42, 18.532], [10.229, 3.027, 20.106], [9.209, 6.493, 23.869], [5.254, 4.75, 24.246], [7.673, 5.137, 16.727], [6.367, 4.715, 20.601], [0.003, 8.25, 24.236], [3.813, 1.41, 20.386], [3.864, 7.984, 19.658], [1.376, 8.248, 22.766], [1.238, 2.911, 18.761], [8.062, 4.748, 24.298], [5.041, 6.807, 14.128], [0.002, 4.743, 24.244], [4.113, 8.267, 16.451], [9.866, 5.225, 14.777], [10.361, 6.464, 20.172], [2.286, 4.705, 18.61], [6.376, 1.208, 16.421], [6.625, 8.243, 22.768], [8.926, 6.418, 18.603], [2.489, 3.0, 22.486], [1.358, 10.032, 18.648], [1.127, 4.815, 20.524], [9.022, 3.398, 18.336], [-0.036, 2.99, 22.288], [5.004, 3.032, 20.134], [7.744, 6.494, 22.476], [3.413, 5.833, 17.258], [5.21, 3.006, 22.286], [6.626, 1.248, 22.768], [2.489, 9.998, 22.474], [8.246, 8.299, 17.748], [5.252, 1.249, 24.235], [2.456, 1.257, 18.97], [0.034, 10.001, 20.178], [8.063, 8.24, 24.295], [3.866, 4.85, 19.952], [7.738, 2.999, 22.481], [2.812, 8.251, 24.293], [6.437, 1.433, 20.401], [3.96, 2.999, 23.872], [9.318, 1.197, 19.902], [1.373, 1.247, 22.768], [1.822, 2.669, 14.434], [2.812, 1.246, 24.294], [2.725, 0.669, 11.699], [-0.039, 9.999, 22.282], [5.253, 8.248, 24.239], [5.297, 9.868, 16.776], [4.998, 2.712, 16.717], [2.812, 4.751, 24.303], [3.961, 6.498, 23.872], [7.612, 4.82, 18.934], [5.212, 9.993, 22.279], [1.21, 1.242, 20.661], [9.158, 8.816, 19.417], [6.232, 3.213, 18.376], [-0.032, 6.493, 22.289], [1.902, 7.249, 14.829], [0.003, 1.243, 24.242], [7.735, 9.995, 22.486], [0.961, 8.179, 20.677], [6.264, 6.473, 18.492], [4.745, 4.243, 15.571], [7.39, 10.264, 14.678], [7.303, 9.642, 12.544], [0.829, 10.254, 12.551], [10.217, 3.167, 14.032], [2.552, 5.088, 15.216], [9.077, 4.754, 20.447], [10.397, 2.646, 10.477], [3.583, 1.43, 15.997], [5.763, 6.903, 12.246], [5.187, 9.943, 20.084], [10.028, 9.71, 14.515], [1.068, 4.538, 16.69], [6.35, 8.127, 20.719], [9.608, 7.43, 16.39], [0.949, 0.89, 16.19], [3.687, 2.913, 18.241], [10.123, 6.702, 9.798], [1.988, 5.72, 10.189], [10.243, 8.133, 12.208], [2.505, 8.127, 18.047], [3.632, 8.609, 14.282], [6.925, 8.501, 16.113], [5.58, 6.274, 16.354], [10.342, 7.337, 14.309], [7.716, 1.361, 18.456], [6.643, 4.373, 12.06], [9.018, 10.232, 16.915]]}, "notes_on_the_results": {"known_limit": "Where our DFT code holds a lanthanide's 4f shell in the core, it uses pslibrary's PAW files with an added f projector. That projector was set by agreement with VASP, so a repeat in VASP isn't wholly independent. "}, "run_times": ["melt and quench of 2 cells with the learned potential PET-MAD, 64 runs (174 atoms): 2,714 to 5,619 s each on 4 vCPUs (AMD EPYC, Intel Xeon).", "r²SCAN relaxation in our DFT code, 128 runs (174 atoms): 144 to 793 s each on 16 vCPUs (AMD EPYC, Intel Xeon).", "HSE06 single point in our DFT code, 4 runs (174 atoms): 538 to 1,112 s each on 16 vCPUs (AMD EPYC, Intel Xeon)."]}